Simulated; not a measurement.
{"formula": "CsI2Br", "space_group": "Pnma", "property": "Bader charges", "method": {"name": "r²SCAN+rVV10, with Bader's analysis of the density", "program": "our DFT code", "known_error": "In our tests on over 100 crystals, our DFT code's and VASP's mean charges of an element differed by 0.01 e in the median, and by about 0.3 e at most, in perchlorates, where our DFT code's match a calculation with all the electrons."}, "notes": ["Sites are numbered by element in the order of the structure's list, and are given only where an element's atoms differ by 0.05 e or more.", "A Bader charge is not an oxidation state: in a salt it's usually smaller, and in an alloy it also counts how the atoms share the space.", "Our own script averages the atoms' charges, and gives any maximum of the density on a bond between two like atoms of a non-metal or metalloid to those atoms.", "The values leave out spin–orbit coupling.", "The remaining notes are on the crystal's structure and ground state.", "The gap of a halide in r²SCAN+rVV10 is typically 25 to 35% too narrow, by our tests.", "With spin–orbit coupling a gap in r²SCAN+rVV10 is usually too narrow, so it needn't be nearer the real one than the gap without."], "values": {"mean_charges_e": {"Cs": 0.83, "I": -0.12, "Br": -0.59}, "charges_of_unlike_sites_e": {"I1": 0.04, "I2": -0.28}, "mean_basin_volumes_Å3": {"Cs": 38.2, "I": 45.6, "Br": 40.5}}, "structure": {"cell": {"a": 10.803, "b": 6.544, "c": 9.627}, "sites": [["Cs", "4c", 0.1642, 0.25, 0.0456], ["I", "4c", 0.1277, 0.25, 0.5476], ["I", "4c", 0.4254, 0.25, 0.7653], ["Br", "4c", 0.3365, 0.25, 0.3632]], "relaxed_in": "r²SCAN+rVV10", "starting_structure": "a calculated one from the Materials Project"}, "ground_state": {"method": "r²SCAN+rVV10", "program": "our DFT code", "energy_above_hull_meV_per_atom": 0, "magnetic_order": "none"}, "run_times": {"this_property": ["Our DFT code, r²SCAN+rVV10 single point with Bader charges (16 atoms, 60 k-points): 18 s on 16 vCPUs (AMD EPYC)."]}}